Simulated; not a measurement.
{"formula": "YbCrMnP2", "space_group": "I-4m2", "property": "Bader charges", "method": {"name": "r²SCAN, with Bader's analysis of the density", "program": "our DFT code", "known_error": "In our tests on over 100 crystals, our DFT code's and VASP's mean charges of an element differed by 0.01 e in the median, and by about 0.3 e at most, in perchlorates, where our DFT code's match a calculation with all the electrons."}, "notes": ["A Bader charge is not an oxidation state: in a salt it's usually smaller, and in an alloy it also counts how the atoms share the space.", "Our own script averages the atoms' charges, and gives any maximum of the density on a bond between two like atoms of a non-metal or metalloid to those atoms.", "Electrons between the atoms, as in an electride, count as an atom's unless the density has a maximum there.", "The values leave out spin–orbit coupling.", "The remaining notes are on the crystal's structure and ground state.", "r²SCAN binds trivalent Yb too weakly, by about 0.6 eV for each Yb atom beyond its usual error, and divalent YbCl₂ by 0.4, in our tests against measurement. It also puts Yb's filled 4f levels too high, which narrows the gap of a compound of divalent Yb or closes it. r²SCAN puts the magnetic metals Cr, Fe and Co too low in energy beside many of their compounds, so one that has been made can seem unstable, most of all where that element is among its competing phases.", "r²SCAN can give a metal moments that are too large, or that the real one lacks, and can choose the wrong order."], "caution": "The crystal's structure or ground state is in some doubt; see the notes after the results.", "structure": {"cell": {"a": 3.849, "c": 11.223}, "sites": [["Yb", "2a", 0, 0, 0], ["Cr", "2c", 0, 0.5, 0.25], ["Mn", "2d", 0, 0.5, 0.75], ["P", "4e", 0, 0, 0.3751]], "relaxed_in": "r²SCAN", "starting_structure": "a calculated one from the Open Quantum Materials Database"}, "values": {"mean_charges_e": {"Yb": 1.5, "Cr": 0.76, "Mn": 0.63, "P": -1.45}, "mean_basin_volumes_Å3": {"Yb": 15.8, "Cr": 11.7, "Mn": 11.9, "P": 21.8}}, "ground_state": {"method": "r²SCAN", "program": "our DFT code", "energy_above_hull_meV_per_atom": 10, "magnetic_order": "ferrimagnetic"}, "notes_on_the_results": {"notes": ["The remaining notes are on the crystal's structure and ground state.", "Spin–orbit coupling takes the ground state's density of states at the Fermi level from 0.66 to 0.84 per eV per atom. So large a change may come from a sharp peak, and is then unreliable."]}, "run_times": {"this_property": ["Our DFT code, r²SCAN single point with Bader charges (5 atoms, 1,200 k-points, spin-polarised): 2.5 min on 4 vCPUs (Intel Xeon)."]}}